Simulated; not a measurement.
{"formula": "Sr5Sb3O", "space_group": "I4/mcm", "property": "Bader charges", "method": {"name": "r²SCAN+rVV10, with Bader's analysis of the density", "program": "our DFT code", "known_error": "In our tests on over 100 crystals, our DFT code's and VASP's mean charges of an element differed by 0.01 e in the median, and by about 0.3 e at most, in perchlorates, where our DFT code's match a calculation with all the electrons."}, "notes": ["Sites are numbered by element in the order of the structure's list, and are given only where an element's atoms differ by 0.05 e or more.", "A Bader charge is not an oxidation state: in a salt it's usually smaller, and in an alloy it also counts how the atoms share the space.", "Our own script averages the atoms' charges, and gives any maximum of the density on a bond between two like atoms of a non-metal or metalloid to those atoms.", "The values leave out spin–orbit coupling.", "The remaining notes are on the crystal's structure and ground state.", "With spin–orbit coupling a gap in r²SCAN+rVV10 is usually too narrow, so it needn't be nearer the real one than the gap without.", "r²SCAN+rVV10 can choose the wrong magnetic order, or give one to a crystal that really has none."], "caution": "The crystal's structure or ground state is in some doubt; see the notes after the results.", "structure": {"cell": {"a": 8.674, "c": 15.148}, "sites": [["Sr", "4c", 0, 0, 0], ["Sr", "16l", 0.1495, 0.6495, 0.1522], ["Sb", "4a", 0, 0, 0.25], ["Sb", "8h", 0.3582, 0.8582, 0], ["O", "4b", 0, 0.5, 0.25]], "relaxed_in": "r²SCAN+rVV10", "starting_structure": "a calculated one from the Alexandria database"}, "values": {"mean_charges_e": {"Sr": 1.41, "Sb": -1.84, "O": -1.52}, "charges_of_unlike_sites_e": {"Sr1": 1.36, "Sr2": 1.42, "Sb1": -2.08, "Sb2": -1.72}, "mean_basin_volumes_Å3": {"Sr": 21.1, "Sb": 53.5, "O": 19.0}}, "ground_state": {"method": "r²SCAN+rVV10", "program": "our DFT code", "energy_above_hull_meV_per_atom": 28, "magnetic_order": "antiferromagnetic"}, "notes_on_the_results": {"notes": ["The remaining notes are on the crystal's structure and ground state.", "In r²SCAN+rVV10, a gap as narrow as this crystal's is often half the real one, or less."]}, "run_times": {"this_property": ["Our DFT code, r²SCAN+rVV10 single point with Bader charges (36 atoms, 108 k-points, spin-polarised): 3.0 min on 16 vCPUs (AMD EPYC)."]}}